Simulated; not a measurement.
{"molecule": "SiMeCl3", "what": "The cross section and rate for the ionisation of trichloro(methyl)silane by electrons, with its polarisability, in the gas", "formula": "CH3Cl3Si", "ligands": {"Me": "methyl"}, "about": "Each species is calculated as one molecule in vacuum, in its lowest form found. Molecules are chosen to fill series, and some have never been made.", "series": ["The ions of MMeCl3, in the gas", "The ions of SiCl3X, in the gas", "The ions of SiMeX3, in the gas", "The ions of SiMe₄₋ₙClₙ, in the gas", "The ions of SiMeClₙ, in the gas"], "method": {"structure": "The lowest form found of the neutral, a singlet, from starts that the learned potential OrbMol-v2 proposed. It was relaxed in ωB97X-D3(BJ), in PySCF.", "cross_section": "The binary-encounter-Bethe (BEB) model of Kim and Rudd (Phys. Rev. A 50, 3954), a formula with no fitted constant, on the binding and kinetic energies of Hartree–Fock orbitals from PySCF 2.15.1. Those are in def2-TZVP. The level with the largest share (95%) of the orbital that ωB97X-D3(BJ)'s ion lacks is moved to ωB97M-V's vertical ionisation energy, as is any that lies above that, and the others keep Hartree–Fock's energies, which are often too deep. The rates depend strongly on those levels, so they're rougher than the peak. It's the total over all the ions that a collision gives, but leaves out excitation followed by autoionisation. Orbitals of like energies are listed together. Atoms beyond Ne have that basis uncontracted, and SBKJC core potentials, after Huo and Kim (Chem. Phys. Lett. 319, 576). Ionisation from those cores is left out.", "on_G₀W₀'s_levels": "The same sum, on ωB97X-D3(BJ)'s orbitals in that basis, with their binding energies from PySCF's G₀W₀ (density-fitted, by analytic continuation), and with no level moved. Each estimates a band of the photoelectron spectrum, without spin–orbit coupling, though beyond about 20 eV a real band often breaks up into satellites. Levels that DFT puts deeper than 40 eV only keep DFT's energies, and are marked so. A level's make-up is Löwdin's, in the free atoms' orbitals.", "dipole_and_polarisability": "ωB97M-V without its VV10 term, in PySCF, with all electrons in x2c-TZVPPall and diffuse functions. The polarisability is the electronic part alone, from the dipole in small static fields."}, "checks_against_measurements": ["On 13 measured peak cross sections of main-group molecules (etchants, CO2 and halides of Si, Ga, Ge and Sn), BEB on Hartree–Fock's levels is off by a mean of 1.54 Å² (20.6%), and it misses the limits that were set beforehand (20% in values, 50% in their differences, and 85% of those with the right sign). Its mean signed error is -9.8%, and its largest is 3.71 Å². Its differences between related molecules are 38% off, and 10 of the 11 that are clearly not zero have the right sign. On those 13, BEB on G₀W₀'s levels is off by 22.7%, and misses the limits too. On 7 more (alcohols, oxides of nitrogen and C2H2), which are too few to judge, the two are off by 12.5% and 20.6%, or 16.1% and 19.5% with a rough value for SiMe4.", "The rates, and the cross sections away from the peak, aren't checked.", "On 240 measured photoelectron bands up to 20 eV, of 50 small closed-shell molecules with no metal (matched in order), G₀W₀ is off by a mean of 0.24 eV (1.6%) and at most 1.0 eV, which passes the limit of 3% that was set beforehand. On 58 measured first bands of closed shells, many with heavy atoms, G₀W₀ is off by a mean of 0.15 eV (1.3%) and at most 0.5 eV, which passes the limit of 3% that was set beforehand. Radicals' aren't checked.", "On 16 measured polarisabilities (of hydrides, halides, three metallocenes and OsO4), ωB97M-V is off by a mean of 0.31 Å³ (3.6%), which passes the limit of 6% that was set beforehand, as do its trends. It had no case like this one, so this counts as unchecked."], "vertical_ionisation_energy_eV": {"ωB97M-V": 11.57, "PBE0-D3(BJ)": 11.15, "r²SCAN-D4": 10.87, "B2GP-PLYP-D3(BJ)": 11.48, "CCSD(T)": 11.73}, "Hartree–Fock_orbitals_[binding_eV,kinetic_eV,electrons]": [[12.5, 26.1, 4, "moved to the ionisation energy"], [12.8, 24.5, 4], [13.6, 22.9, 4], [15.1, 21.3, 2], [15.2, 24.1, 4], [16.4, 23.0, 4], [19.0, 18.7, 2], [26.6, 31.8, 2], [30.0, 14.9, 4], [31.2, 12.5, 2], [305.7, 435.8, 2]], "BEB_cross_section_Å²": {"12 eV": 0.0883, "15 eV": 1.29, "20 eV": 4.77, "30 eV": 9.66, "50 eV": 13.6, "70 eV": 14.4, "100 eV": 13.9, "200 eV": 10.8, "500 eV": 6.18, "1000 eV": 3.71}, "its_peak": {"eV": 72, "Å²": 14.4}, "BEB_rate_coefficient_for_Maxwellian_electrons_m³_per_s": {"kT = 2 eV": {"value": 1.8e-16, "with_the_methods'_highest_and_lowest_ionisation_energies": [1.7e-16, 2.3e-16]}, "kT = 3 eV": {"value": 2e-15, "with_the_methods'_highest_and_lowest_ionisation_energies": [1.9e-15, 2.3e-15]}, "kT = 5 eV": {"value": 1.6e-14, "with_the_methods'_highest_and_lowest_ionisation_energies": [1.6e-14, 1.7e-14]}, "kT = 10 eV": {"value": 9.4e-14, "with_the_methods'_highest_and_lowest_ionisation_energies": [9.3e-14, 9.8e-14]}}, "on_G₀W₀'s_levels": {"G₀W₀_levels_[binding_eV,kinetic_eV,electrons,make-up]": [[11.9, 26.5, 4, "80% Cl 3p"], [12.2, 24.7, 4, "97% Cl 3p"], [12.9, 23.0, 4, "98% Cl 3p"], [14.2, 21.3, 2, "48% Cl 3p, 24% C 2p"], [14.3, 24.7, 4, "54% Cl 3p, 22% C 2p"], [15.5, 22.8, 4, "37% C 2p, 28% Cl 3p"], [17.6, 18.9, 2, "48% Cl 3p, 20% Si 3s"], [23.4, 32.3, 2, "50% C 2s, 33% H 1s"], [25.4, 15.0, 4, "85% Cl 3s"], [26.4, 12.3, 2, "72% Cl 3s"], [279.8, 435.4, 2, "99% C 1s", "DFT's"]], "BEB_cross_section_Å²": {"12 eV": 0.0263, "15 eV": 1.66, "20 eV": 5.58, "30 eV": 10.9, "50 eV": 15.1, "70 eV": 15.8, "100 eV": 15.1, "200 eV": 11.6, "500 eV": 6.63, "1000 eV": 3.97}, "its_peak": {"eV": 69, "Å²": 15.8}, "BEB_rate_coefficient_for_Maxwellian_electrons_m³_per_s": {"kT = 2 eV": 2.2e-16, "kT = 3 eV": 2.4e-15, "kT = 5 eV": 1.9e-14, "kT = 10 eV": 1.1e-13}, "agreement": "Its first level, at 11.83 eV, is 2% above ωB97M-V's vertical ionisation energy without its spin–orbit shift. Its peak is 10% above that on Hartree–Fock's levels, and its rate at kT = 3 eV is 19% above theirs."}, "in_ωB97M-V": {"dipole_moment_D": 1.9, "mean_polarisability_Å³": 11.5}, "atoms_in_ωB97X-D3(BJ)_Å": "Si 0.000 0.000 0.000; C 0.174 -1.254 -1.335; H 0.106 -2.259 -0.914; H -0.620 -1.125 -2.074; H 1.141 -1.141 -1.830; Cl 0.122 1.883 -0.762; Cl 1.470 -0.221 1.389; Cl -1.796 -0.192 0.937", "run_times": ["ωB97X-D3(BJ) relaxations of a neutral species, with its vibrations, and its single points in four functionals and with spin–orbit coupling, and its ions at that structure, its Hartree–Fock orbitals and its dipole in small fields, in PySCF (8 atoms): 534 s on 4 vCPUs (AMD EPYC).", "ωB97X-D3(BJ) single points of a neutral and its cation, with the neutral's Hartree–Fock orbitals and G0W0 levels, in PySCF (8 atoms): 66 s on 4 vCPUs (Intel Xeon)."]}